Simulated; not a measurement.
{"formula": "CaPd2Ge", "space_group": "Cmcm", "property": "orbital make-up of the electronic states", "method": {"name": "r²SCAN, with Löwdin's projections of the states", "program": "our DFT code", "known_error": "In our tests on 61 crystals, our DFT code and VASP agreed within 0.05 eV on a centre and 1 point on a share nine times in ten, but another choice of orbitals often changes a share by 10 to 60% of itself, and typically moves a centre by 0.1 eV, or by 0.3 for an early metal's d and 0.7 for a metal's p."}, "notes": ["Our DFT code projects the states on free atoms' orbitals, made orthogonal by Löwdin's method, and our own script averages over energy, so counts and shares are approximate.", "A shell's centre is the mean energy of the middle 80% of its filled states, over all its element's atoms, and its marks are the means around their 10% and 90% points. Its count includes its share of the bonds, so a formally empty shell has one too.", "Energies are from the Fermi level, and states are counted down to −12 eV, or −17 for Ge 4s and Ge 4p. A shell may have gaps between its marks, so its centre is a mean and needn't be a level. Weight in a distant band can pull a mark far out, and the centre too.", "Densities of states are of both spins, and are converged to about 5%, except beside narrow peaks and in dips. Those at the Fermi level are averaged over about 0.1 eV, so beside a steep edge they take in its tail.", "The rest of the states lies in shells that aren't named, such as most elements' outer s, or in no orbital, as between the atoms. Most metals' empty p shells aren't projected on, so their neighbours' counts and shares take in part of that weight.", "The empty d shell of Ca is projected on for the shares, and not for the counts.", "The d shell of Ca is wide enough to take in part of the neighbours' states, so its weight at the Fermi level can be too high."], "caution": "The crystal's structure or ground state is in some doubt; see the notes after the results.", "structure": {"cell": {"a": 4.017, "b": 10.396, "c": 7.161}, "sites": [["Ca", "4c", 0, 0.0592, 0.25], ["Pd", "8f", 0, 0.3472, 0.0542], ["Ge", "4c", 0, 0.7769, 0.25]], "relaxed_in": "r²SCAN", "starting_structure": "a calculated one from the Alexandria database"}, "values": {"filled_shells": {"Pd 4d": {"electrons_per_atom": 9.4, "centre_eV": -3.14, "lower_mark_eV": -4.7, "upper_mark_eV": -1.8}, "Ge 4s": {"electrons_per_atom": 1.5, "centre_eV": -8.9, "lower_mark_eV": -10.2, "upper_mark_eV": -1.7}, "Ge 4p": {"electrons_per_atom": 3.1, "centre_eV": -3.43, "lower_mark_eV": -5.4, "upper_mark_eV": -0.5}}, "states_at_the_fermi_level_per_eV_per_atom": 0.38, "mean_states_per_eV_per_atom_in_ranges_from_the_fermi_level": {"−1.5 to 0 eV": 0.46, "−0.3 to 0 eV": 0.38, "0 to 0.3 eV": 0.41, "0 to 1.5 eV": 0.43}, "shares_at_the_fermi_level_percent": {"Ge 4p": 30, "Pd 4d": 25, "Ca 3d": 21, "Ge 4s": 4, "the rest": 20}, "states_at_the_fermi_level_per_eV_per_atom_of_its_element": {"Ca 3d": 0.32, "Pd 4d": 0.19, "Ge 4s": 0.061, "Ge 4p": 0.45}}, "ground_state": {"method": "r²SCAN", "program": "our DFT code", "energy_above_hull_meV_per_atom": 70, "magnetic_order": "none"}, "notes_on_the_results": {"notes": ["Within 1.5 eV of the Fermi level the density of states, per eV and atom and averaged over about 0.1 eV, is highest (0.62) at the lower end of that range. Within 1.5 eV of the Fermi level it is lowest (0.35) at −0.05 eV.", "The remaining notes are on the crystal's structure and ground state.", "The crystal lies 70 meV per atom above another structure of this formula, one from Alexandria in space group Pnma."]}, "run_times": {"this_property": ["Our DFT code, r²SCAN single point with density of states, 2 runs (8 atoms, 500 k-points, 2,916-point k-mesh for the density of states): 18 to 20 s each on 16 vCPUs (AMD EPYC).", "Of these, the runs added for the analysis of the shells (methods run: r²SCAN) used 5.3 vCPU-minutes.", "Of these, the runs added for the analysis of the Fermi level (methods run: r²SCAN) used 4.8 vCPU-minutes.", "A calculation may also rest on runs that weren't added for it."]}}